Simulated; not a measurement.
{"fragment": "cyclo[C(CHC)CCCHCH]", "formula": "C7H3", "face": "Ru(0001)", "about": "Part of a network of reactions for the thermal atomic layer deposition of Ru on itself. The slab was cut from the crystal at rev-vdW-DF2's lattice (a = 2.711, c = 4.276 Å), and is 6.4 Å thick, with its lowest 50% of atoms held. In rev-vdW-DF2's tests of this slab with Cl, CO and an adatom, a finer k-mesh than the energies' moved an energy of adsorption by up to 0.01 eV (0.5%), a wider cell (where the site was the same) by 0.01 eV (0.6%), and more held layers by 0.07 eV (3.3%), where the percentages are of those energies' mean size.", "method": "Plane-wave PAW DFT. rev-vdW-DF2 made the structures and vibrations, from starts that learned potentials proposed, and r²SCAN+rVV10, optB88-vdW and RPBE are single points on those structures. optB88-vdW is close kin to rev-vdW-DF2, so their agreement shows little, and RPBE has no dispersion, so it binds large fragments too weakly. A star marks what is adsorbed. Each fragment is alone in its cell on a clean face, where a film that grows is crowded and rough. Energies are electronic, with no zero-point energy unless they say so. The slab is Ru64, with its lowest 32 atoms held, in a cell of 1.02 nm² by 25 Å, with a dipole correction. Its k-mesh is 2×2 shifted for structures and 3×3 shifted for energies, which are extrapolated from a Gaussian smearing of 0.2 eV. Each energy had a search for lower electronic states. rev-vdW-DF2's also tested for a magnet, and the other methods have spin only where it found one. Free molecules and solids were relaxed in rev-vdW-DF2 too, in cells and meshes of their own, and each method has one cutoff for them and the slab. Atoms count as bonded within 1.22 times the sum of their covalent radii plus 0.1 Å, and hollows of different stacking aren't told apart. Wavenumbers are with the slab held still, so by the reduced mass the stretch of a bond to one of its atoms is too low, by up to about half where that atom is much the lighter.", "search": "The learned potential PET-MAD relaxed 64 starts, which were made by docking it at random sites. It then tried 32 changes to the lowest. Another learned potential relaxed 96 more starts. DFT relaxed 3 of the proposed structures.", "known_errors": ["Against 9 binding energies of H, O and small molecules on Ru, Rh and Ir, derived from measurements, the mean absolute error was 0.33 eV (29% of the mean size) in rev-vdW-DF2, 0.49 (43%) in r²SCAN+rVV10, 0.33 (29%) in optB88-vdW and 0.29 (25%) in RPBE. In rev-vdW-DF2, all of them were too strong. RPBE's error is mostly that of NH₃ and two alkanes, which it binds too weakly or not at all. In rev-vdW-DF2, 7 differences between them of over 0.2 eV (0.61 on average) were 25% off, and 100% had the right sign. So rev-vdW-DF2 missed our pass mark (0.2 eV and 25%, with differences under 50% off and 85% right in sign). Trends between faces are barely tested. No measured case had a halogen, a precursor or a large ligand, or was on Mo or a compound.", "A random 75 early fragments were searched again, about three times as hard and from another seed. In rev-vdW-DF2 that found a state over 0.1 eV lower (3% of a mean formation energy) in 6 of them, by at most 0.8 eV. The larger ones among them had had about 50 to 65 starts on PET-MAD, where later ones have 112."], "first_starts_that_became_something_else_on_PET-MAD": {"[C][CH][C]12[C][C]1[CH][CH]2*": 1, "CHCCC(C)CHC* + H*": 1, "cyclo[C(C)C(CH)CHCHC]*": 1}, "formation_energy_eV": {"reaction": "7 CH4(g) → cyclo[C(CHC)CCCHCH]* + 12.5 H2(g)", "rev-vdW-DF2": 7.39, "r²SCAN+rVV10": 8.22, "optB88-vdW": 7.65, "RPBE": 9.87, "range": "2.48 eV, 30% of their mean size (0.83 eV without RPBE)", "signs": "agree"}, "in_rev-vdW-DF2": {"bonded": "C to 3 Ru; C to 1 Ru (×4); C to 2 Ru (×2)", "bonds_to_the_slab_Å": {"C1–Ru(s)": [2.0, 2.03, 2.1], "C2–Ru(s)": [2.18], "C4–Ru(s)": [2.25], "C5–Ru(s)": [2.04, 2.2], "C6–Ru(s)": [2.04, 2.19], "C7–Ru(s)": [2.24], "C9–Ru(s)": [2.25]}, "own_bonds_Å": {"C1–C2": 1.44, "C2–C4": 1.48, "C4–C5": 1.47, "C5–C6": 1.46, "C6–C7": 1.45, "C4–C9": 1.44, "C7–C9": 1.44}, "bader_charge_e": -1.18, "bader_charges_e": {"C1": -0.5, "C2": -0.09, "C4": -0.07, "C5": -0.26, "C6": -0.25, "C7": -0.13, "C9": -0.1}, "work_function_eV": {"clean": 5.3, "with_it": 4.69}, "d_band_centre_of_the_bonded_atoms_when_clean_eV": -1.46, "largest_move_of_a_slab_atom_Å": 0.33, "wavenumbers_cm-1": "184 222 250 315 391 417 454 482 507 552 604 614 695 766 795 816 857 916 993 1034 1119 1125 1165 1211 1264 1289 1359 3020 3042 3120", "poses_and_their_eV_above_it_on_the_structures_mesh": [["C to 3 Ru; C to 1 Ru (×4); C to 2 Ru (×2)", 0.0], ["C to 3 Ru (×3)", 0.1], ["C to 3 Ru; C to 1 Ru (×3); C to 2 Ru (×3)", 0.11]], "structure_Å": "C1 0.00 0.00 1.28; C2 -1.11 -0.43 2.09; H3 -1.05 -1.31 2.74; C4 -2.26 0.49 2.21; C5 -3.62 0.18 1.74; C6 -4.39 1.42 1.76; C7 -3.51 2.47 2.25; H8 -3.80 3.50 2.49; C9 -2.21 1.90 2.49; H10 -1.34 2.44 2.87; Ru(s) -0.01 1.62 0.06; Ru(s) 1.38 -0.85 0.10; Ru(s) -1.41 -0.85 -0.03; Ru(s) -2.74 1.61 0.32; Ru(s) -4.14 -0.87 0.07; Ru(s) -5.53 1.52 0.07"}, "run_times": ["a search for a fragment's poses with the learned potential PET-MAD (74 atoms): 322 s on 16 vCPUs (AMD EPYC).", "relaxations with a learned potential, and not DFT (74 atoms): 22 s on one shared H100.", "rev-vdW-DF2 relaxation of a slab, 4 runs (64 to 74 atoms): 29 to 96 s each on 16 vCPUs (AMD EPYC).", "rev-vdW-DF2 single point on a slab, with a search for lower electronic states, 4 runs (64 to 74 atoms): 18 to 319 s each on 16 vCPUs (AMD EPYC).", "r²SCAN+rVV10 single point on a slab, with a search for lower electronic states, 2 runs (64 to 74 atoms): 115 to 130 s each on 16 vCPUs (AMD EPYC).", "optB88-vdW single point on a slab, with a search for lower electronic states, 2 runs (64 to 74 atoms): 35 to 64 s each on 16 vCPUs (AMD EPYC).", "RPBE single point on a slab, with a search for lower electronic states, 2 runs (64 to 74 atoms): 31 to 36 s each on 16 vCPUs (AMD EPYC).", "rev-vdW-DF2 force constants of an adsorbate by finite differences in the DFT code, 2 runs (74 atoms): 419 to 487 s each on 16 vCPUs (AMD EPYC)."]}